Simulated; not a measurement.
{"formula": "TaPt2Zn", "space_group": "P4/mmm", "property": "optical response and colour of a metal", "method": {"name": "r²SCAN", "program": "dft", "known_error": "In our tests on 21 metals, its reflectance near 633 nm missed the measured one by 4 percentage points in the median, but by 19 to 28 in copper, TiN and AuAl₂, and in an earlier test by 38 in VN."}, "notes": ["The spectrum is that of independent particles, without local fields or spin–orbit coupling. The free electrons' damping isn't calculated, but taken as 0.1 eV. The transitions between bands are smeared by 0.1 eV, and their lifetimes, which would smooth peaks and dips, are left out.", "A reflectance is a flat surface's at normal incidence, and the colour is that of its mirror reflection in daylight. They and ε are means over polarisations. The film is free-standing and has that mean ε, and the sunlight is AM1.5G. The sphere is far smaller than the wavelength, and a value for a range is a mean over photon energy.", "The lowest plasmon is taken as the first energy at which ε₁ rises through zero with an ε₂ under 2, or under 5 if that zero is sharp. The strongest peak of energy loss can lie far higher. Over 8 eV ε₁ often grazes zero, so the plasmon can be many eV wide, and another zero could have counted. Its energy hasn't been tested against measurement."], "values": {"unscreened_plasma_energy_of_free_electrons_eV": 5.9, "least_unscreened_plasma_energy_over_polarisations_eV": 5.78, "polarisation_of_plasmon_and_onset": "none, as they are those of the mean ε", "lowest_plasmon_eV": 18.11, "interband_onset_eV": null, "reflectance_percent": {"450 nm": 54, "550 nm": 56, "633 nm": 57, "650 nm": 58}, "permittivity_at_633_nm": {"ε1": -2.0, "ε2": 22}, "interband_ε2": {"0.5 eV": 22, "0.75 eV": 31, "1 eV": 33, "1.25 eV": 35, "1.5 eV": 30, "2 eV": 22, "3 eV": 15, "5 eV": 10}, "plasmonic_quality_−ε1/ε2_at_633_nm": 0.09, "colour_CIELAB": {"L*": 80, "a*": 0, "b*": 2, "C*": 2}, "sunlight_absorbed_by_an_opaque_piece_percent": 39, "daylight_through_a_10_nm_film_percent": 21, "width_of_hyperbolic_range_eV": 0.0, "absorption_of_a_small_sphere_in_water_um2_per_um3": {"400 to 700 nm": 14, "700 to 1350 nm": 4.5}, "mean_interband_ε2_from_800_to_2500_nm": 31}, "structure": {"cell": {"a": 2.84, "c": 7.516}, "sites": [["Ta", "1a", 0, 0, 0], ["Pt", "2h", 0.5, 0.5, 0.261], ["Zn", "1b", 0, 0, 0.5]], "relaxed_in": "r²SCAN", "starting_structure": "a calculated one from the Alexandria database"}, "ground_state": {"method": "r²SCAN", "program": "dft", "energy_above_hull_meV_per_atom": 0, "magnetic_order": "none"}, "notes_on_the_results": {"notes": ["The free electrons' plasma energy is 5.90 eV (5.8 across c and 6.1 along c). The mean ε₁ first rises through zero at 3.60 eV, but with an ε₂ of 12 that is too damped to count as a plasmon. The lowest zero that is sharp, or has little loss, is the plasmon at 18.11 eV.", "Up to 8 eV, the mean ε₂ of the transitions between bands has a local peak of 35 at 1.2 eV. It is already over 1 at 0.3 eV, the lowest energy that is looked at, so no onset is given. A clear window, in which it stays under 1 just above the plasmon, is looked for only where the plasmon lies under 5 eV.", "At 633 nm, depending on the polarisation, it reflects 56% across c and 59% along c, a contrast of 3 points.", "The absorption of a small sphere of it in water has no strong, clear peak between 0.5 and 5 eV, but rises to 44 μm² per μm³ by 5 eV. The sphere's plasmon needs ε₁ near −3.5 and a small ε₂.", "From 3.30 eV to 4.90 eV, ε₁ is negative for one polarisation and positive for another, and that is the widest of several such stretches. But to count as hyperbolic it has to be larger in size than ε₂ in both, and no such range is 0.05 eV wide. Within that stretch it comes nearest at 3.83 eV, where ε is −1.7 + 14i across c and 1.5 + 12i along c."]}, "run_times": {"this_property": ["r²SCAN single point with independent-particle optics (4 atoms, 968 k-points, 35 empty bands, k·p interpolation between the k-points): 11 min on 4 vCPUs (AMD EPYC)."]}}